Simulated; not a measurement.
{"formula": "BiCuZrS4", "space_group": "Imma", "property": "Bader charges", "method": {"name": "r²SCAN, with Bader's analysis of the density", "program": "our DFT code", "known_error": "In our tests on over 100 crystals, our DFT code's and VASP's mean charges of an element differed by 0.01 e in the median, and by about 0.3 e at most, in perchlorates, where our DFT code's match a calculation with all the electrons."}, "notes": ["Sites are numbered by element in the order of the structure's list, and are given only where an element's atoms differ by 0.05 e or more.", "A Bader charge is not an oxidation state: in a salt it's usually smaller, and in an alloy it also counts how the atoms share the space.", "Our own script averages the atoms' charges, and gives any maximum of the density on a bond between two like atoms of a non-metal or metalloid to those atoms.", "The values leave out spin–orbit coupling.", "The remaining notes are on the crystal's structure and ground state.", "r²SCAN puts Cu's and Ag's filled d levels too high, so such a compound's gap is typically 0.6 to 1.1 eV too narrow, and can close."], "values": {"mean_charges_e": {"Bi": 1.37, "Cu": 0.62, "Zr": 2.15, "S": -1.04}, "charges_of_unlike_sites_e": {"S1": -1.08, "S2": -0.99}, "mean_basin_volumes_Å3": {"Bi": 20.7, "Cu": 15.2, "Zr": 12.8, "S": 26.9}}, "structure": {"cell": {"a": 7.525, "b": 7.606, "c": 10.916}, "sites": [["Bi", "4a", 0, 0, 0], ["Cu", "4e", 0, 0.25, 0.6227], ["Zr", "4c", 0.25, 0.25, 0.25], ["S", "8h", 0, 0.0115, 0.2551], ["S", "8i", 0.2327, 0.25, 0.4845]], "relaxed_in": "r²SCAN", "starting_structure": "a calculated one from the Alexandria database"}, "ground_state": {"method": "r²SCAN", "program": "our DFT code", "energy_above_hull_meV_per_atom": 17, "magnetic_order": "none"}, "run_times": {"this_property": ["Our DFT code, r²SCAN single point with Bader charges (14 atoms, 5×5×5 k-mesh): 27 s on 4 vCPUs (AMD EPYC)."]}}